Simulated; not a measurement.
{"reaction": "[Cd(NEt2)2]2 → 2 Cd(NEt2)2", "what": "Splitting the dimer of bis(diethylamido)cadmium, in the gas", "ligands": {"NEt2": "diethylamido"}, "about": "Each species is calculated as one uncharged molecule in vacuum, in its lowest form found, whatever its form in a real solid, liquid or vapour. Molecules are chosen to fill series, and some have never been made.", "series": ["Splitting the dimer of M(NEt2)2, in the gas", "Splitting the dimer of CdZ2, in the gas"], "method": {"program": "The DFT code, in Gaussian basis sets, with all electrons and scalar relativity (X2C).", "structures": "Shapes, conformers and spins were searched with the learned potential OrbMol-v2. The lowest few of each spin were then relaxed in PBE0-D3(BJ), which also gave the harmonic vibrations. That used x2c-TZVPPall on C and H, and the energies' basis on other atoms.", "energies": "Single points on those structures, each with a search for lower electronic states, in x2c-TZVPPall (quadruple zeta from K on) with added diffuse functions, and with no counterpoise correction. Open shells are unrestricted, and so is a singlet where that lowers it. Each species has the spin that is lowest in ωB97M-V, which is the main method. ωB97M(2) is a double hybrid.", "thermal_terms": "An ideal gas at 1 bar, of rigid rotors with PBE0-D3(BJ)'s unscaled harmonic vibrations. The entropy of modes under about 100 cm⁻¹ is damped by Grimme's formula. Only one conformer counts, so entropies and free energies of floppy molecules are rough. All the methods share these terms, and the spin–orbit shift.", "charges_and_bond_orders": "Intrinsic charges and spin populations come from the DFT code's own form of intrinsic atomic orbitals, and bond orders are Wiberg–Mayer indices in similar orbitals.", "spin_orbit_coupling": "Its shift is that of self-consistent two-component PBE0, in a triple-zeta basis with spin–orbit core potentials on heavy atoms. A light degenerate radical has its first-order lowering instead, and a free F, Cl or Br atom has its hydride's shift plus that lowering (an atom's from the DFT code's built-in PBE atom)."}, "check_against_measurements": "This reaction counts as unchecked, as the check had too few cases like it. On 20 measured enthalpies of splitting dimers (halides of Li, Na, K, Al, Ga, In, Sn and Fe, and Al2Me6), ωB97M-V is off by a mean of 5 kJ/mol (3.1%), and passes the marks that were set beforehand.", "check_of_the_search": "Of 139 random reactions that were searched again, with 2.5 times the effort and other random starts, 0 of 263 species and 2 of 32 saddles came out over 4 kJ/mol lower. The largest fall in a barrier was 41 kJ/mol (13%). The reaction enthalpies moved by a mean of 0.1 kJ/mol (0.04%). That leaves out 1 whose repeat hadn't ended.", "products_less_reactants": {"enthalpy_at_298_K_kJ_per_mol": {"ωB97M-V": 147.0, "PBE0-D3(BJ)": 132.1, "r²SCAN-D4": 129.9, "ωB97M(2)": 142.9}, "agreement": "The 4 values agree on its sign. They span 17 kJ/mol, or 12% of ωB97M-V's.", "its_parts_kJ_per_mol": {"ωB97M-V electronic energy": 154.7, "spin–orbit shift": -0.1, "PBE0-D3(BJ) zero-point energy": -9.0, "heating to 298 K": 1.4}, "PBE0-D3(BJ)_entropy_at_298_K_J_per_mol_K": 235, "ωB97M-V_Gibbs_energy_at_1_bar_kJ_per_mol": {"298 K": 77, "500 K": 30, "700 K": -16}, "D3(BJ)_dispersion's_part_of_PBE0's_value_kJ_per_mol": 60.9}, "ceilings_on_the_rate": {"method": "A rough ceiling, as no path was searched: the equilibrium constant, times the rate at which the two products would rejoin if every collision of hard spheres 5 Å across did so, and at most kT/h. A barrier to rejoining, a change of spin or the need to line up makes the real rate lower, perhaps by powers of ten. It's the forward rate alone, in the high-pressure limit, so a small molecule at a reactor's pressure can be far slower, and a surface far faster. The rates aren't checked against measurements, and an error of 10 kJ/mol changes one 8-fold at 300 °C. The methods share their entropies, whose error can be tenfold too, and isn't in the spread.", "200 °C": {"log10_of_the_rate_per_s": {"ωB97M-V": 5.3, "PBE0-D3(BJ)": 6.9, "r²SCAN-D4": 7.2, "ωB97M(2)": 5.7}, "spread_across_methods_in_powers_of_ten": 1.9, "in_ωB97M-V": {"set_by": "the products' parting", "ΔH_kJ_per_mol": 144, "log10_of_the_prefactor_of_exp(−ΔH/RT)_per_s": 21.2}}, "300 °C": {"log10_of_the_rate_per_s": {"ωB97M-V": 8.0, "PBE0-D3(BJ)": 9.4, "r²SCAN-D4": 9.6, "ωB97M(2)": 8.4}, "spread_across_methods_in_powers_of_ten": 1.6, "in_ωB97M-V": {"set_by": "the products' parting", "ΔH_kJ_per_mol": 143, "log10_of_the_prefactor_of_exp(−ΔH/RT)_per_s": 21.0}}, "400 °C": {"log10_of_the_rate_per_s": {"ωB97M-V": 9.9, "PBE0-D3(BJ)": 11.1, "r²SCAN-D4": 11.3, "ωB97M(2)": 10.3}, "spread_across_methods_in_powers_of_ten": 1.3, "in_ωB97M-V": {"set_by": "the products' parting", "ΔH_kJ_per_mol": 141, "log10_of_the_prefactor_of_exp(−ΔH/RT)_per_s": 20.9}}}, "species": [{"species": "[Cd(NEt2)2]2", "name": "bis(diethylamido)cadmium dimer", "formula": "C16H40Cd2N4", "spin": "singlet", "starts_relaxed": {"by the learned potential": 92, "by DFT, until clearly higher": 2}, "in_PBE0-D3(BJ)": {"bonds_to_the_centre": [{"ligand": "NEt2", "count": 1, "binds": "bridging", "distances_Å": {"Cd–N": [2.239, 2.253]}, "sum_of_those_bonds'_orders": 0.56, "ligand's_intrinsic_charge_e": -0.66}, {"ligand": "NEt2", "count": 2, "distances_Å": {"Cd–N": 2.05}, "bond_order": 0.5, "relaxed_force_constant_N_per_m": 218, "ligand's_intrinsic_charge_e": -0.67}, {"ligand": "NEt2", "count": 1, "binds": "bridging", "distances_Å": {"Cd–N": [2.249, 2.265]}, "sum_of_those_bonds'_orders": 0.55, "ligand's_intrinsic_charge_e": -0.66}], "angles_degrees": {"N–Cd–N": [88, 136]}, "distance_between_the_centres_Å": 3.227, "bond_order_between_the_centres": 0.0, "centre's_charge_e": {"intrinsic": 1.34, "Bader": 1.05}, "dipole_moment_D": 0.61, "highest_filled_level_eV": -5.06, "orbital_gap_eV": 4.65, "zero_point_energy_kJ_per_mol": 1451.3, "entropy_at_298_K_J_per_mol_K": 846, "strongest_harmonic_infrared_bands_[cm⁻¹,km/mol]": [[1219, 234], [2901, 381], [2913, 358], [2926, 363], [3123, 278]], "atoms_Å": "Cd 0.000 0.000 0.000; C -2.625 0.312 -3.649; C -1.470 -0.020 -2.716; N -1.236 0.936 -1.634; C -0.713 2.188 -2.160; C -0.299 3.146 -1.066; H -2.469 1.255 -4.175; H -3.568 0.385 -3.099; H -2.738 -0.470 -4.404; H -0.554 -0.125 -3.317; H -1.659 -1.004 -2.277; H 0.155 1.983 -2.804; H -1.449 2.692 -2.800; H 0.500 2.725 -0.445; H 0.072 4.081 -1.487; H -1.139 3.392 -0.410; C 1.514 -1.154 2.571; C 2.475 -1.163 1.404; N 1.984 -0.444 0.263; C 2.945 -0.430 -0.804; C 2.485 0.355 -2.010; H 1.289 -0.130 2.879; H 1.931 -1.682 3.430; H 0.572 -1.646 2.308; H 2.715 -2.212 1.150; H 3.431 -0.721 1.737; H 3.892 0.008 -0.443; H 3.205 -1.456 -1.126; H 1.581 -0.083 -2.444; H 3.251 0.366 -2.788; H 2.266 1.391 -1.739; Cd -3.014 1.117 -0.284; C -1.246 1.975 2.445; C -1.761 0.557 2.540; N -1.870 -0.100 1.246; C -2.364 -1.452 1.450; C -2.523 -2.230 0.164; H -0.251 2.013 1.992; H -1.916 2.605 1.851; H -1.171 2.425 3.436; H -1.098 -0.022 3.201; H -2.741 0.565 3.042; H -3.333 -1.423 1.971; H -1.688 -2.006 2.120; H -3.222 -1.737 -0.521; H -2.910 -3.230 0.360; H -1.567 -2.347 -0.357; C -5.567 0.409 1.471; C -5.938 1.571 0.578; N -4.858 2.009 -0.258; C -5.266 3.063 -1.140; C -4.138 3.604 -1.989; H -4.733 0.672 2.128; H -6.406 0.112 2.102; H -5.274 -0.462 0.877; H -6.808 1.275 -0.036; H -6.300 2.401 1.212; H -5.697 3.898 -0.558; H -6.081 2.727 -1.809; H -3.725 2.824 -2.632; H -4.483 4.415 -2.632; H -3.332 3.995 -1.361"}}, {"species": "Cd(NEt2)2", "name": "bis(diethylamido)cadmium", "formula": "C8H20CdN2", "spin": "singlet", "starts_relaxed": {"by the learned potential": 60, "by DFT, until clearly higher": 1}, "in_PBE0-D3(BJ)": {"bonds_to_the_centre": [{"ligand": "NEt2", "count": 2, "distances_Å": {"Cd–N": 2.005}, "bond_order": 0.52, "relaxed_force_constant_N_per_m": 245, "ligand's_intrinsic_charge_e": -0.64}], "angles_degrees": {"N–Cd–N": [175]}, "centre's_charge_e": {"intrinsic": 1.28, "Bader": 1.01}, "dipole_moment_D": 0.31, "highest_filled_level_eV": -5.34, "orbital_gap_eV": 5.02, "zero_point_energy_kJ_per_mol": 721.2, "entropy_at_298_K_J_per_mol_K": 540, "strongest_harmonic_infrared_bands_[cm⁻¹,km/mol]": [[1225, 184], [2917, 510], [2947, 368], [3090, 131], [3124, 144]], "atoms_Å": "Cd 0.000 0.000 0.000; C 0.191 1.821 2.566; C -0.810 0.716 2.826; N -0.773 -0.312 1.823; C -1.701 -1.378 2.077; C -1.663 -2.452 1.011; H 1.206 1.420 2.507; H -0.029 2.341 1.627; H 0.170 2.568 3.361; H -0.595 0.274 3.813; H -1.818 1.160 2.916; H -2.736 -1.000 2.165; H -1.474 -1.842 3.052; H -2.344 -3.270 1.250; H -1.965 -2.053 0.037; H -0.657 -2.869 0.914; C 3.032 -0.261 -0.744; C 2.281 0.228 -1.963; N 0.855 0.149 -1.807; C 0.136 0.622 -2.957; C -1.364 0.508 -2.796; H 2.755 -1.291 -0.503; H 2.819 0.366 0.129; H 4.110 -0.233 -0.905; H 2.606 1.260 -2.191; H 2.592 -0.376 -2.833; H 0.438 0.039 -3.843; H 0.392 1.671 -3.193; H -1.722 1.133 -1.970; H -1.656 -0.527 -2.596; H -1.885 0.836 -3.697"}}], "notes_on_the_results": {"remarks": ["The dimer is bridged by 2 NEt2."]}, "run_times": ["search over shapes, conformers and spins, with the learned potential OrbMol-v2, 2 runs (31 to 62 atoms): 425 to 1,609 s each on 4 vCPUs (AMD EPYC, Intel Xeon).", "PBE0-D3(BJ) relaxations and vibrations, in the DFT code (62 atoms): 899 s on 32 vCPUs (AMD EPYC).", "single points in four functionals, with PBE0's charges and bond orders, in the DFT code (62 atoms): 499 s on 32 vCPUs (AMD EPYC).", "PBE0-D3(BJ) relaxations and vibrations, in the DFT code (31 atoms): 241 s on 16 vCPUs (AMD EPYC).", "single points in four functionals, with PBE0's charges and bond orders, in the DFT code (31 atoms): 138 s on 16 vCPUs (AMD EPYC).", "PBE0 single points without and with spin–orbit coupling, in the DFT code (62 atoms): 61 s on 32 vCPUs (AMD EPYC).", "PBE0 single points without and with spin–orbit coupling, in the DFT code (31 atoms): 46 s on 8 vCPUs (AMD EPYC)."]}